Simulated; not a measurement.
{"formula": "ZnIn2Po4", "space_group": "I-4", "property": "orbital make-up of the electronic states", "method": {"name": "r²SCAN+rVV10, with Löwdin's projections of the states", "program": "our DFT code", "known_error": "In our tests on 61 crystals, our DFT code and VASP agreed within 0.05 eV on a centre and 1 point on a share nine times in ten, but another choice of orbitals often changes a share by 10 to 60% of itself, and typically moves a centre by 0.1 eV, or by 0.3 for an early metal's d and 0.7 for a metal's p."}, "notes": ["Our DFT code projects the states on free atoms' orbitals, made orthogonal by Löwdin's method, and our own script averages over energy, so counts and shares are approximate.", "A shell's centre is the mean energy of the middle 80% of its filled states, over all its element's atoms, and its marks are the means around their 10% and 90% points. Its count includes its share of the bonds, so a formally empty shell has one too.", "In our tests against measurement (in arXiv:1505.05245 and arXiv:2007.11150), r²SCAN put the d states of Zn and Cd 1.6 to 3.2 eV too high.", "Energies are from the valence-band top, and states are counted down to −17 eV. A shell may have gaps between its marks, so its centre is a mean and needn't be a level. Weight in a distant band can pull a mark far out, and the centre too.", "The shares of the highest filled and the lowest empty state are means over any states that are degenerate with them. Those within 0.3 eV can differ, since a flatter band nearby can outweigh that state.", "The rest of the states lies in shells that aren't named, such as most elements' outer s, or in no orbital, as between the atoms. Most metals' empty p shells aren't projected on, so their neighbours' counts and shares take in part of that weight.", "These states are calculated without spin–orbit coupling, which would split In 5p and Po 6p, and could mix or swap the make-up of the band edges.", "The remaining notes are on the crystal's structure and ground state.", "Nearly all the compounds of Po from which the hull is built are copies of like elements' compounds, so a missing competing phase is likelier than usual.", "Without spin–orbit coupling, the gap in r²SCAN+rVV10 of a compound of Pb, Bi or Po can be far wider than the real one, as it is in PbTe and Bi₂Te₃.", "With spin–orbit coupling a gap in r²SCAN+rVV10 is usually too narrow, so it needn't be nearer the real one than the gap without."], "caution": "Some of these results are doubtful; see the notes after them.", "values": {"filled_shells": {"Zn 3d": {"electrons_per_atom": 10.0, "centre_eV": -7.04, "lower_mark_eV": -7.1, "upper_mark_eV": -7.0}, "In 5s": {"electrons_per_atom": 1.2, "centre_eV": -5.55, "lower_mark_eV": -9.6, "upper_mark_eV": -3.8}, "In 5p": {"electrons_per_atom": 1.7, "centre_eV": -4.0, "lower_mark_eV": -12.8, "upper_mark_eV": -1.2}, "Po 6p": {"electrons_per_atom": 4.4, "centre_eV": -2.32, "lower_mark_eV": -5.1, "upper_mark_eV": -0.7}}, "shares_within_0.3_eV_of_the_valence_band_top_percent": {"Po 6p": 90, "In 5p": 5, "Zn 3d": 1, "the rest": 4}, "shares_within_0.3_eV_of_the_conduction_band_bottom_percent": {"Po 6p": 45, "In 5s": 27, "In 5p": 2, "the rest": 26}, "shares_of_the_highest_filled_state_percent": {"Po 6p": 92, "In 5p": 3, "Zn 3d": 1, "the rest": 4}, "shares_of_the_lowest_empty_state_percent": {"Po 6p": 39, "In 5s": 31, "the rest": 30}}, "structure": {"cell": {"a": 6.301, "c": 12.702}, "sites": [["Zn", "2a", 0, 0, 0], ["In", "2b", 0, 0, 0.5], ["In", "2c", 0, 0.5, 0.25], ["Po", "8g", 0.2072, 0.2706, 0.8654]], "relaxed_in": "r²SCAN+rVV10", "starting_structure": "a guess, made by putting other elements into another crystal's structure, with its cell estimated from like compounds, by learned potentials and a fit to DFT's volumes"}, "ground_state": {"method": "r²SCAN+rVV10", "program": "our DFT code", "energy_above_hull_meV_per_atom": 0, "magnetic_order": "none"}, "notes_on_the_results": {"notes": ["At the conduction-band bottom the band is so light that few k-points lie near it, so the shares within 0.3 eV of it may be off by 10 points."]}, "run_times": {"this_property": ["Our DFT code, r²SCAN+rVV10 single point with density of states (7 atoms, 5×5×5 k-mesh, 10×10×10 k-mesh for the density of states): 63 s on 16 vCPUs (Intel Xeon)."]}}